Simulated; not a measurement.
{"formula": "C16H28Cl6MnN4", "space_group": "P-1", "property": "relaxed structure and formation energy", "method": {"name": "r²SCAN+rVV10", "program": "dft", "known_error": "On molecular and organic crystals with hydrogen in our tests, none with a Hubbard U, it put 14 formation energies 0.1 eV per atom below their measured enthalpies, and made volumes 5% too small, on average. Its competing phases and elements may have used any of our builds. Put on one zero, their energies agreed within 0.13 meV per atom in nine of ten, but about one magnetic run in fifty ended in another state."}, "notes": ["The hull is built from a list of measured and predicted phases of these elements, in the same method. Most of those were relaxed by a learned potential and then loosely by DFT, which in a few left the potential's cell as it was.", "In our tests the cohesive energies of 22 transition metals missed by 0.4 eV per atom on average, and a compound carries its elements' errors in proportion.", "The formation energy leaves out zero-point energy, which matters with so much hydrogen, and in our tests those of compounds rich in N–H bonds lay 0.06 to 0.19 eV per atom below their measured enthalpies.", "The cohesive energy is relative to free atoms, and not to free molecules.", "An organic compound can lie far above the hull and still keep, since its bonds change only over high barriers.", "The groups are judged by their atoms' distances, and leave out bonds to metals.", "A label such as N1 counts that element's sites, in the structure's order.", "The formation energy is relative to N₂ molecules, H₂ molecules, antiferromagnetic δ-Mn (lower in r²SCAN+rVV10 than its usual form), graphite and Cl₂ molecules.", "Our list of phases has no other structure of this formula, so none was compared.", "Without a U, the gap in r²SCAN+rVV10 of a compound with moments on an open d shell can be several times too narrow.", "r²SCAN+rVV10 can choose the wrong magnetic order, or give one to a crystal that really has none."], "caution": "Some of these results are doubtful; see the notes after them.", "values": {"formation_energy_eV_per_atom": -0.363, "energy_above_hull_meV_per_atom": 107, "cohesive_energy_eV_per_atom": 4.35, "band_gap_eV": 2.95, "gap_is_direct": false, "least_direct_gap_eV": 2.97, "density_g_per_cm3": 1.62, "volume_Å3_per_atom": 10.13, "magnetic_order": "ferromagnetic", "kind_of_order_is_decided_in_this_method": false, "net_moment_μB_per_formula_unit": 5.0, "covalent_groups_of_non_metals_per_formula_unit": {"C8H14N2": 2}, "dimensions_of_bonding": 0, "is_polar": false, "nearest_neighbours_Å": {"N–H": 1.03, "H–C": 1.08, "C–C": 1.39, "H–Cl": 2.19, "Mn–Cl": 2.5}, "neighbours": {"N1 and N2": "3 H at 1.03 to 1.04 Å and 1 C at 1.49 Å", "H1, H3, H5, H6, H9, H10, H11 and H12": "1 C at 1.08 to 1.09 Å", "H2, H4 and H13": "1 N at 1.03 to 1.04 Å, facing 1 Cl at 2.19 to 2.23 Å (N–H···Cl 152 to 166°)", "H7, H8 and H14": "1 N at 1.03 Å, facing 1 Cl at 2.25 to 2.44 Å (N–H···Cl 125 to 149°)", "Mn": "6 Cl (2 at 2.50, 2 at 2.54 and 2 at 2.63 Å) [MnCl₆ octahedron]", "C1 and C6": "3 C at 1.39 to 1.50 Å", "C2 and C8": "2 H at 1.09 Å (108 to 109° apart), 1 N at 1.49 Å and 1 C at 1.50 Å (N–C–C 111 to 112°)", "C3, C4, C5 and C7": "1 H at 1.08 to 1.09 Å and 2 C at 1.39 to 1.40 Å (C–C–C 120 to 121°)", "Cl1": "2 H at 2.21 and 2.25 Å (bonded to other atoms) and 1 Mn at 2.50 Å", "Cl2 and Cl3": "1 H at 2.19 to 2.23 Å (bonded to another atom) and 1 Mn at 2.54 to 2.63 Å"}, "lowest_mixture_of_other_formulas": [{"formula": "NH4Cl", "space_group": "P-43m", "share_of_atoms": 0.327, "formation_energy_eV_per_atom": -0.706, "structure_is_from": "the Materials Project"}, {"formula": "CH4", "space_group": "I-43m", "share_of_atoms": 0.273, "formation_energy_eV_per_atom": -0.258, "structure_is_from": "the Materials Project"}, {"formula": "C", "share_of_atoms": 0.236}, {"formula": "NH4MnCl3", "space_group": "P2_1/c", "share_of_atoms": 0.164, "formation_energy_eV_per_atom": -1.03, "structure_is_from": "Alexandria"}], "energy_above_that_mixture_meV_per_atom": 107}, "structure": {"cell": {"a": 7.429, "b": 8.263, "c": 10.434, "alpha": 101.92, "beta": 99.7, "gamma": 112.48}, "sites": [["N", "2i", 0.1769, 0.4127, 0.8314], ["N", "2i", 0.4203, 0.9712, 0.8162], ["H", "2i", 0.0891, 0.4134, 0.2546], ["H", "2i", 0.1071, 0.2799, 0.8357], ["H", "2i", 0.0922, 0.8795, 0.5305], ["H", "2i", 0.1196, 0.4929, 0.8841], ["H", "2i", 0.206, 0.321, 0.637], ["H", "2i", 0.2479, 0.5532, 0.6885], ["H", "2i", 0.2671, 0.9283, 0.805], ["H", "2i", 0.3286, 0.4688, 0.8815], ["H", "2i", 0.3612, 0.9364, 0.287], ["H", "2i", 0.3792, 0.2202, 0.4192], ["H", "2i", 0.4393, 0.5029, 0.3759], ["H", "2i", 0.433, 0.1219, 0.6782], ["H", "2i", 0.4672, 0.8759, 0.8417], ["H", "2i", 0.4944, 0.0879, 0.8981], ["Mn", "1a", 0, 0, 0], ["C", "2i", 0.0663, 0.6408, 0.3851], ["C", "2i", 0.1504, 0.4146, 0.6869], ["C", "2i", 0.1654, 0.5349, 0.3423], ["C", "2i", 0.1685, 0.7964, 0.4974], ["C", "2i", 0.3642, 0.5855, 0.4119], ["C", "2i", 0.3673, 0.8459, 0.5692], ["C", "2i", 0.4652, 0.7395, 0.5256], ["C", "2i", 0.4749, 0.0125, 0.6915], ["Cl", "2i", 0.0111, 0.0218, 0.244], ["Cl", "2i", 0.1419, 0.7644, 0.9953], ["Cl", "2i", 0.3696, 0.2659, 0.0726]], "relaxed_in": "r²SCAN+rVV10", "before_relaxation": {"source": "a measured one from the Crystallography Open Database", "space_group": "P-1", "cell": {"a": 7.521, "b": 8.487, "c": 10.529, "alpha": 101.99, "beta": 99.89, "gamma": 112.94}, "sites": [["N", "2i", 0.1698, 0.4104, 0.8359], ["N", "2i", 0.4189, 0.9702, 0.8134], ["H", "2i", 0.0973, 0.4371, 0.2676], ["H", "2i", 0.0993, 0.2998, 0.8387], ["H", "2i", 0.1041, 0.8653, 0.5208], ["H", "2i", 0.1243, 0.4835, 0.8768], ["H", "2i", 0.1917, 0.3252, 0.648], ["H", "2i", 0.2343, 0.5278, 0.6908], ["H", "2i", 0.2866, 0.9291, 0.7999], ["H", "2i", 0.299, 0.4486, 0.878], ["H", "2i", 0.3845, 0.9503, 0.2961], ["H", "2i", 0.4114, 0.2308, 0.4248], ["H", "2i", 0.4236, 0.5191, 0.3849], ["H", "2i", 0.437, 0.1006, 0.6719], ["H", "2i", 0.4566, 0.8884, 0.8322], ["H", "2i", 0.482, 0.0711, 0.8824], ["Mn", "1a", 0, 0, 0], ["C", "2i", 0.0663, 0.6423, 0.3817], ["C", "2i", 0.1479, 0.4093, 0.6933], ["C", "2i", 0.1639, 0.5394, 0.3423], ["C", "2i", 0.1675, 0.7945, 0.4945], ["C", "2i", 0.3585, 0.5874, 0.4131], ["C", "2i", 0.3628, 0.8415, 0.568], ["C", "2i", 0.4579, 0.7381, 0.5269], ["C", "2i", 0.4716, 0.0069, 0.6894], ["Cl", "2i", 0.0121, 0.0234, 0.2436], ["Cl", "2i", 0.142, 0.7676, 0.9946], ["Cl", "2i", 0.3726, 0.2617, 0.0694]]}}, "measured": ["Measured at 297 K: a = 7.521 Å, b = 8.487 Å, c = 10.529 Å, α = 101.99°, β = 99.89° and γ = 112.94° (Zhang et al., Dalton Transactions, 2021; COD 7708693). The relaxed volume is 4.2% smaller. In the measured cell, the relaxed fractional coordinates put every atom but H within 0.09 Å of its measured place, and every H within 0.23 Å. A measured place of H is often rough, above all where it was found with X-rays, which hardly see H and put it too near the atom that it is bonded to."], "notes_on_the_results": {"notes": ["DFT reaches this structure both by itself and after a learned potential has taken the relaxation's first steps. No distortion of lower symmetry was looked for, except any that an order of spins or orbitals brings, so the crystal may be unstable against one.", "Another state ties with parallel spins, which are shown by convention.", "The strongest bonds, judged by their lengths, form separate C₈H₁₄N₂ and MnCl₆ groups, and the shortest contact between those is H–Cl at 2.19 Å. Between atoms other than H it is N–Cl at 3.14 Å.", "The magnetic order is undecided, since the lowest states are too close to rank with confidence. The spins lie 7.4 Å or more apart and hardly couple, so they would be paramagnetic at all but the lowest temperatures.", "The band gap is indirect, from the zone-boundary point k = (0.5, −0.5, 0) to the zone-boundary point k = (0.5, 0, 0). Both edges of the gap belong to the majority spin. The least direct gap within one spin lies at the zone-boundary point k = (0.5, 0, 0). Here k is in the reciprocal axes of the conventional cell."]}, "run_times": {"relaxation_and_ground_state": ["The learned potential PET-OMat, first guess at the structure, which DFT may not use (55 atoms): 29 s on 4 vCPUs (AMD EPYC).", "r²SCAN+rVV10 single point, 18 runs (spin-polarised): from 8 s (110 atoms, 9 k-points, light settings) to 92 s (55 atoms, 96 k-points) on 16 vCPUs (AMD EPYC), summing to 5.9 min.", "r²SCAN+rVV10 relaxation, 6 runs (spin-polarised): from 13 s (55 atoms, 18 k-points, 2 steps) to 57 s (110 atoms, 48 k-points, 2 steps) on 16 vCPUs (AMD EPYC), summing to 4.1 min.", "r²SCAN+rVV10 single point with band energies, 2 runs (55 atoms, 96 k-points, spin-polarised): 77 s (bands at 93 k-points) and 77 s (bands at 29 k-points) on 16 vCPUs (AMD EPYC).", "Together these used 3.4 vCPU-hours."]}}